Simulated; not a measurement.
{"title": "Ag dissolved in CuAl₂", "series": ["Ag in intermetallic compounds, on a host atom's site", "Guests in CuAl₂, on the Al site", "Guests in CuAl₂, on the Cu site"], "method": "Plane-wave PAW DFT in our DFT code, in a neutral periodic cell of the ideal crystal, of fixed size, at 0 K, with no zero-point energy or spin–orbit coupling. The learned potential PET-MAD-S 1.6 proposed starting structures, and gives none of the values. r²SCAN relaxed them with quicker settings: a 2×2×2 k-mesh, a smearing of 0.2 eV, coarser grids, larger cores for a host's late metals, and plane waves that fade out around 390 eV. r²SCAN's energies are single points at those structures, on a 6×6×5 mesh (interpolated from a coarser one) with that cutoff at 450 eV and a search for lower electronic and magnetic states, and are extrapolated from a smearing of 0.1 eV to none. PBEsol, RPBE and optB86b-vdW gave single points on the coarse mesh, with spin only where r²SCAN has moments and with those structures stretched to each one's own lattice, and take r²SCAN's correction for the mesh.", "definitions": "A solution energy is that of putting one guest atom in the crystal, and is positive where that costs energy. The guest comes from face-centred cubic Ag. A removed host atom goes to a reservoir at either of two limits. Each is where the host meets that pure element (face-centred cubic Cu; face-centred cubic Al) or, if that comes first, where the other element's vacancies cost nothing. Each method has its own limits, which are named as in r²SCAN. These are outer bounds, which ignore antisites, the host's other compounds and any that the guest would form. A relaxation volume is by how much the defect would swell the crystal at a fixed shape (which the bulk modulus also assumes), from the cell's pressure. The strain energy is roughly what that swelling would take off the solution energy, and hasn't been taken off. A route's highest saddle includes the making of any vacancy, and so is its activation energy in equilibrium, along its easiest direction. Routes and sites that aren't listed aren't compared, and may be lower.", "known_errors": "These solution energies haven't been checked against measurements. In compounds, activation energies were on average 51% off the measured ones, and 9 of 10 were too high. That misses our mark for the values. In tests, a final mesh 1.6 times as dense moved 9 solution energies by 0.03 eV on average (0.9% of their size, and 0.06 eV at most). Cells of twice the size moved 15 solution energies by 0.05 eV on average (1.4% of their size, and 0.19 eV at most). VASP in our DFT code's place moved 9 solution energies by 0.01 eV on average (0.3% of their size, and 0.03 eV at most).", "host": {"name": "CuAl₂", "structure": "the θ phase", "space_group": "I4/mcm (140)", "r²SCAN lattice constants, Å": [6.001, 6.001, 4.801], "r²SCAN bulk modulus, GPa": 114, "supercell": "96 sites, at least 12 Å from their images", "formation energy, eV per atom": {"r²SCAN": -0.16, "PBEsol": -0.17, "RPBE": -0.15, "optB86b-vdW": -0.16}, "r²SCAN mean Bader charges, e": {"Cu": -2.1, "Al": 1.06}, "r²SCAN chemical potentials, in eV from the pure elements'": {"Cu-rich": {"Cu": 0.0, "Al": -0.24}, "Al-rich": {"Cu": -0.48, "Al": 0.0}}}, "sites": {"on the Cu site": {"solution energy, eV": {"against pure Cu": {"r²SCAN": 1.0, "PBEsol": 0.73, "RPBE": 0.82, "optB86b-vdW": 0.75}, "Cu-rich": {"r²SCAN": 1.0, "PBEsol": 0.73, "RPBE": 0.82, "optB86b-vdW": 0.75}, "Al-rich": {"r²SCAN": 0.52, "PBEsol": 0.21, "RPBE": 0.36, "optB86b-vdW": 0.27}}, "agreement": "r²SCAN, PBEsol, RPBE and optB86b-vdW put its value against pure Cu from 0.73 to 1.00 eV, a spread of 27% of r²SCAN's value.", "in r²SCAN": {"guest's nearest atoms' distances, Å": {"Cu": [2.47, 2.47], "Al": [2.64, 2.64, 2.65, 2.65, 2.65, 2.65, 2.65, 2.65]}, "guest's Bader charge, e": -2.22, "guest's Bader volume, Å³": 25.0, "guest's moment, μB": 0.0, "relaxation volume, Å³": 9.0, "those distances in the perfect crystal, Å": {"Cu": [2.4, 2.4], "Al": [2.56, 2.56, 2.56, 2.56, 2.56, 2.56, 2.56, 2.56]}, "guest's distance from the site, Å": 0.0, "largest move of a host atom, Å": 0.1, "strain energy of the fixed cell, eV": 0.02, "atoms around the guest (x y z from it, Å)": "Cu 0.00 0.00 -2.47; Cu 0.00 0.00 2.47; Al -0.98 -2.11 -1.26; Al 0.98 2.11 -1.26; Al -2.11 -0.98 1.26; Al -2.12 0.97 -1.26; Al 2.11 0.98 1.26; Al 2.12 -0.97 -1.26; Al -0.97 2.12 1.26; Al 0.97 -2.12 1.26"}}, "on the Al site": {"solution energy, eV": {"against pure Al": {"r²SCAN": 0.65, "PBEsol": 0.55, "RPBE": 0.6, "optB86b-vdW": 0.59}, "Cu-rich": {"r²SCAN": 0.41, "PBEsol": 0.29, "RPBE": 0.37, "optB86b-vdW": 0.35}, "Al-rich": {"r²SCAN": 0.65, "PBEsol": 0.55, "RPBE": 0.6, "optB86b-vdW": 0.59}}, "agreement": "r²SCAN, PBEsol, RPBE and optB86b-vdW put its value against pure Al from 0.55 to 0.65 eV, a spread of 15% of r²SCAN's value.", "in r²SCAN": {"guest's nearest atoms' distances, Å": {"Cu": [2.67, 2.67, 2.67, 2.68], "Al": [2.68, 2.86, 2.86, 3.0, 3.0, 3.0, 3.0, 3.17, 3.17, 3.3, 3.3]}, "guest's Bader charge, e": -0.6, "guest's Bader volume, Å³": 19.4, "guest's moment, μB": 0.0, "relaxation volume, Å³": 1.9, "those distances in the perfect crystal, Å": {"Cu": [2.56, 2.56, 2.56, 2.56], "Al": [2.7, 2.85, 2.85, 3.07, 3.07, 3.07, 3.07, 3.19, 3.19, 3.19, 3.19]}, "guest's distance from the site, Å": 0.14, "largest move of a host atom, Å": 0.11, "strain energy of the fixed cell, eV": 0.0, "atoms around the guest (x y z from it, Å)": "Cu -0.90 -2.21 1.20; Cu -0.90 -2.21 -1.21; Cu 2.21 0.90 1.20; Al -1.89 1.89 0.00; Cu 2.21 0.90 -1.21; Al 1.16 -1.16 2.35; Al 1.16 -1.16 -2.35; Al -1.80 -0.11 2.39; Al 0.11 1.80 2.39; Al -1.80 -0.11 -2.40; Al 0.11 1.80 -2.40; Al -2.93 -1.22 0.00; Al 1.22 2.93 0.00; Al 1.18 -3.08 0.00; Al 3.09 -1.17 0.00"}}}, "compared": {"Cu-rich": {"lowest of these sites": {"r²SCAN": "Al site", "PBEsol": "Al site", "RPBE": "Al site", "optB86b-vdW": "Al site"}, "each route's highest saddle over the guest on its lowest site, eV": {"by Al vacancies": {"r²SCAN": 1.59, "PBEsol": 1.72, "RPBE": 1.44, "optB86b-vdW": 1.57}}}, "Al-rich": {"lowest of these sites": {"r²SCAN": "Cu site", "PBEsol": "Cu site", "RPBE": "Cu site", "optB86b-vdW": "Cu site"}, "each route's highest saddle over the guest on its lowest site, eV": {"by Al vacancies": {"r²SCAN": 1.96, "PBEsol": 2.32, "RPBE": 1.9, "optB86b-vdW": 2.13}}}}, "run_times": ["r²SCAN relaxation of the perfect supercell, in our DFT code (96 atoms): 31 s on 16 vCPUs (AMD EPYC).", "r²SCAN single points at the full cutoff, on the fine mesh with a search for lower electronic states, and on the coarse mesh, in our DFT code, 3 runs (96 atoms): 361 to 471 s each on 16 vCPUs (AMD EPYC).", "single points in PBEsol, RPBE, optB86b-vdW, in our DFT code, 3 runs (96 atoms): 53 to 78 s each on 8 vCPUs (AMD EPYC).", "relaxations of a reference crystal or molecule in each functional, in our DFT code, 8 runs (1 to 6 atoms): 5 to 119 s each on 8 vCPUs (AMD EPYC).", "a search for single sites' forms with the learned potential PET-MAD-S 1.6, which only proposes structures, 2 runs (96 atoms): 74 to 79 s each on 4 vCPUs (AMD EPYC).", "r²SCAN relaxations of one site, in our DFT code, 2 runs (96 atoms): 31 to 32 s each on 8 vCPUs (AMD EPYC)."]}